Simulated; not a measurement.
{"formula": "W2MoTe4S2", "space_group": "P3m1", "property": "optical response and colour of a metal", "method": {"name": "r²SCAN+rVV10", "program": "dft", "known_error": "In our tests on 21 metals, its reflectance near 633 nm missed the measured one by 4 percentage points in the median, but by 19 to 28 in copper, TiN and AuAl₂, and in an earlier test by 38 in VN."}, "notes": ["The spectrum is that of independent particles, without local fields or spin–orbit coupling. The free electrons' damping isn't calculated, but taken as 0.1 eV. The transitions between bands are smeared by 0.1 eV, and their lifetimes, which would smooth peaks and dips, are left out.", "A reflectance is a flat surface's at normal incidence, and the colour is that of its mirror reflection in daylight. They and ε are means over polarisations. The film is free-standing and has that mean ε, and the sunlight is AM1.5G. The sphere is far smaller than the wavelength, and a value for a range is a mean over photon energy. The dip is the lowest clear local minimum from 390 to 750 nm, and its place is only rough.", "Local fields would change ε most for light polarised perpendicular to its layers."], "caution": "Some of these results are doubtful; see the notes after them.", "structure": {"cell": {"a": 3.398, "c": 21.183}, "sites": [["W", "1a", 0, 0, 0], ["W", "1b", "1/3", "2/3", 0.3138], ["Mo", "1a", 0, 0, 0.6559], ["Te", "1a", 0, 0, 0.2261], ["Te", "1a", 0, 0, 0.4015], ["Te", "1b", "1/3", "2/3", 0.5685], ["Te", "1b", "1/3", "2/3", 0.7433], ["S", "1b", "1/3", "2/3", 0.0705], ["S", "1b", "1/3", "2/3", 0.9296]], "relaxed_in": "r²SCAN+rVV10", "starting_structure": "a calculated one from the Alexandria database"}, "values": {"unscreened_plasma_energy_of_free_electrons_eV": null, "polarisation_of_plasmon_and_onset": "none, as they are those of the mean ε", "lowest_plasmon_eV": null, "interband_onset_eV": 1.28, "reflectance_percent": {"450 nm": 41, "550 nm": 41, "633 nm": 42, "650 nm": 42}, "permittivity_at_633_nm": {"ε1": 15, "ε2": 11}, "dip_in_reflectance": {"wavelength_nm": 490, "reflectance_percent": 39}, "interband_ε2": {"0.5 eV": 0.03, "0.75 eV": 0.02, "1 eV": 0.04, "1.25 eV": 0.59, "1.5 eV": 6.1, "2 eV": 11, "3 eV": 12, "5 eV": 14}, "colour_CIELAB": {"L*": 70, "a*": 2, "b*": 0, "C*": 2}, "sunlight_absorbed_by_an_opaque_piece_percent": 60, "daylight_through_a_10_nm_film_percent": 32, "width_of_hyperbolic_range_eV": 0.0, "absorption_of_a_small_sphere_in_water_um2_per_um3": {"400 to 700 nm": 6.6, "700 to 1350 nm": 0.75}, "mean_interband_ε2_from_800_to_2500_nm": 1.1}, "ground_state": {"method": "r²SCAN+rVV10", "program": "dft", "energy_above_hull_meV_per_atom": 102, "magnetic_order": "none"}, "notes_on_the_results": {"notes": ["In this method it is a semimetal, whose few free carriers depend on how the Fermi level is smeared. Their plasma energy comes out about 0.6 eV (0.7 across c and 0.0 along c), which is too rough to count as a value, and the plasmon gets none either.", "Up to 8 eV, the mean ε₂ of the transitions between bands has local peaks of 14 at 2.9 eV and 15 at 4.1 eV. It first reaches 1 at 1.28 eV.", "At 633 nm, by axis, ε is 16 + 16i across c and 13 + 2.5i along c. Depending on the polarisation, it reflects 46% across c and 33% along c, a contrast of 13 points.", "The absorption of a small sphere of it in water has no strong, clear peak between 0.5 and 5 eV, but rises to 34 μm² per μm³ by 5 eV. The sphere's plasmon needs ε₁ near −3.5 and a small ε₂.", "From 5.83 eV to 7.37 eV, ε₁ is negative for one polarisation and positive for another, and that is the widest of several such stretches. But to count as hyperbolic it has to be larger in size than ε₂ in both, and no such range is 0.05 eV wide. Within that stretch it comes nearest at 6.44 eV, where ε is −3.1 + 5.0i across c and 4.5 + 7.3i along c.", "The remaining notes are on the crystal's structure and ground state.", "The ground state's bands, in r²SCAN+rVV10, touch or overlap only slightly, and that functional can close a real gap."]}, "run_times": {"this_property": ["r²SCAN+rVV10 single point with independent-particle optics (9 atoms, 338 k-points, 134 bands, k·p interpolation between the k-points): 3.7 min on 4 vCPUs (Intel Xeon)."]}}